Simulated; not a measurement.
{"formula": "Pr2Ti2O7", "space_group": "P2_1", "property": "Bader charges", "method": {"name": "r²SCAN, with Bader's analysis of the density", "program": "our DFT code", "known_error": "In our tests on ten compounds of lanthanides with 4f in the core, our DFT code's charge on the lanthanide was 0.03 to 0.08 e higher than VASP's, and no other element's differed by more."}, "notes": ["Sites are numbered by element in the order of the structure's list, and are given only where an element's atoms differ by 0.05 e or more.", "A Bader charge is not an oxidation state: in a salt it's usually smaller, and in an alloy it also counts how the atoms share the space.", "Our own script averages the atoms' charges, and gives any maximum of the density on a bond between two like atoms of a non-metal or metalloid to those atoms.", "The remaining notes are on the crystal's structure and ground state.", "Pr is calculated as trivalent, with its 4f electrons held in the core, so their moment and levels are left out. Its PAW file is pslibrary's, regenerated with an added f projector that was set by agreement with VASP.", "Pr's filled 4f level can really lie above the anions' bands, and narrow the gap greatly.", "The gap in r²SCAN is usually too narrow, unless a real 4f level lies inside it."], "caution": "The crystal's structure or ground state is in some doubt; see the notes after the results.", "values": {"mean_charges_e": {"Pr": 2.26, "Ti": 2.31, "O": -1.3}, "charges_of_unlike_sites_e": {"Pr1": 2.27, "Pr2": 2.24, "Pr3": 2.23, "Pr4": 2.3, "O1": -1.32, "O2": -1.35, "O3": -1.3, "O4": -1.26, "O5": -1.3, "O6": -1.31, "O7": -1.32, "O8": -1.32, "O9": -1.31, "O10": -1.22, "O11": -1.33, "O12": -1.31, "O13": -1.35, "O14": -1.26}, "mean_basin_volumes_Å3": {"Pr": 16.5, "Ti": 7.0, "O": 13.1}}, "structure": {"cell": {"a": 7.717, "b": 5.527, "c": 13.125, "beta": 98.52}, "sites": [["Pr", "2a", 0.1461, 0, 0.0742], ["Pr", "2a", 0.2285, 0.5979, 0.408], ["Pr", "2a", 0.2806, 0.1073, 0.6185], ["Pr", "2a", 0.3503, 0.565, 0.8824], ["Ti", "2a", 0.0316, 0.5932, 0.6194], ["Ti", "2a", 0.0737, 0.0652, 0.8207], ["Ti", "2a", 0.4154, 0.5583, 0.1743], ["Ti", "2a", 0.4722, 0.0951, 0.3783], ["O", "2a", 0.0248, 0.9064, 0.6844], ["O", "2a", 0.0396, 0.3387, 0.5181], ["O", "2a", 0.0796, 0.8008, 0.906], ["O", "2a", 0.1125, 0.3954, 0.7264], ["O", "2a", 0.1286, 0.2824, 0.9282], ["O", "2a", 0.1741, 0.6538, 0.1958], ["O", "2a", 0.2231, 0.0474, 0.392], ["O", "2a", 0.273, 0.6786, 0.5928], ["O", "2a", 0.3272, 0.0083, 0.8065], ["O", "2a", 0.3754, 0.2801, 0.1099], ["O", "2a", 0.4089, 0.7673, 0.0597], ["O", "2a", 0.4343, 0.4108, 0.3174], ["O", "2a", 0.4702, 0.3388, 0.5201], ["O", "2a", 0.4993, 0.9007, 0.2705]], "relaxed_in": "r²SCAN", "starting_structure": "a calculated one from the Materials Project"}, "ground_state": {"method": "r²SCAN", "program": "our DFT code", "energy_above_hull_meV_per_atom": 0, "magnetic_order_without_4f_moments": "none"}, "notes_on_the_results": {"notes": ["The remaining notes are on the crystal's structure and ground state.", "Learned potentials relaxed some other structures of this formula and put them higher, and DFT didn't calculate them, so one may still be lower."]}, "run_times": {"this_property": ["Our DFT code, r²SCAN single point with Bader charges (44 atoms, 80 k-points): 76 s on 16 vCPUs (AMD EPYC)."]}}